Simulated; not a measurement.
{"material": "amorphous Zr₉₁Hf₉ oxide", "family": "optical oxide films and glasses", "design": {"base": "Zr", "second": "Hf", "second_percent": 9, "third": null, "third_percent": 0, "fourth": null, "fourth_percent": 0}, "nominal_atomic_percent": {"Hf": 3.0, "O": 66.67, "Zr": 30.33}, "method": "One cell of this glass, which learned potentials quenched from the melt and DFT then relaxed. One cell's values scatter about the glass's. Springs kept the hot anions from pairing. So fast a quench leaves more disorder than a real glass has, and the composition may really crystallise or unmix. VASP then calculated the cells in r²SCAN+rVV10 at one k-point, without spin. A cell counts as relaxed if no force is over 0.15 eV/Å. A learned potential proposes how the ions follow a strain or a field, and directions in which it slides are pinned. That can leave one cell's modulus a fifth too high. The moduli are Voigt's averages, an upper bound. Neighbours are counted within 1.32 times the cation's usual distance to its three nearest anions, and their means are over the cations. The mean bond length averages each kind of bond's median. The formation energy is from the elements' crystals and molecules, whose runs had their own cutoff and k-meshes, with no correction. The electrons' responses are plain r²SCAN's. The spectrum is of independent electrons on a finer mesh, with the empty bands raised by HSE06's shift. Tauc's line is fitted where α is 30,000 to 200,000 per cm, and no gap is given where it ends well below the cells' lowest transitions. The index is at 633 nm, from ε∞ in a finite field, with that spectrum's dispersion.", "check_against_measurements": {"summary": "Against measurements on dense films and bulk glasses of oxides and oxynitrides, this method's mean error, and its root-mean-square error in a change, were: density 1% low and 5% (45 cases); Young's modulus 18% low and 21% (29 cases); index 1% high and 3% (34 cases); dielectric constant κ 3% low and 37% (76 cases); Tauc gap 13% low and 23% (31 cases, and 1 with no value). Over amorphous materials of all sorts, they were 1% high and 2% for 50 bond lengths, and 1% high and 13% for 53 coordination numbers. No formation energy or thermal conductivity was compared.", "properties": {"density": {"bar": "met", "least_change_taken_as_resolved": "12%"}, "Young's modulus": {"bar": "missed, with an error in a change of 21% (23% among films), against a bar of 11% and 64% for predicting no change", "least_change_taken_as_resolved": "26%"}, "refractive index": {"bar": "missed, with an error in a change of 4.1% among films, against a bar of 3.5% and 19% for predicting no change", "least_change_taken_as_resolved": "7%"}, "dielectric constant κ": {"bar": "missed, with an error in a change of 37% (45% among films), against a bar of 15% and 90% for predicting no change", "least_change_taken_as_resolved": "57%"}, "Tauc gap": {"bar": "missed, with an error in a change of 23%, against a bar of 9% and 39% for predicting no change", "least_change_taken_as_resolved": "26%"}, "mean bond length": {"bar": "missed, with an error in a change of 2.7% among films, against a bar of 2% and 22% for predicting no change", "least_change_taken_as_resolved": "4%"}, "mean coordination number": {"bar": "missed, with an error in a change of 13% (15% among films), against a bar of 10% and 69% for predicting no change", "least_change_taken_as_resolved": "17%"}}}, "known_limit": "In the comparison with measurements, five of nine films with much La or Zr had a calculated κ of 1.6 to 1.8 times the measured one, though two of LaLuO₃ had a third too little. So a rise in κ that comes from adding either may not be real.", "atoms_in_the_cell": {"Hf": 3, "O": 66, "Zr": 30}, "density_g_per_cm3": 6.014, "youngs_modulus_gpa": 161.298, "mean_coordination": 6.606, "mean_bond_length_angstrom": 2.126, "formation_energy_ev_per_atom": -3.685, "static_dielectric_constant": 26.113, "refractive_index": 2.217, "tauc_gap_ev": 5.126, "bulk_modulus_gpa": 139.002, "shear_modulus_gpa": 61.725, "electronic_dielectric_constant": 4.747, "hse06_gap_between_levels_at_gamma_ev": 5.114, "failures": [], "structure_from_the_learned_potential": {"cubic_cell_side_angstrom": 10.622, "positions_angstrom": {"Hf": [[10.504, 7.465, 5.971], [9.908, 7.272, 2.687], [8.139, 3.988, 2.055]], "O": [[7.176, 2.207, 1.988], [9.555, 5.786, 6.908], [4.452, 7.645, 6.979], [7.863, 1.073, 5.577], [6.088, 0.724, 7.872], [2.871, 4.052, 4.159], [6.391, 4.864, 1.664], [7.475, 7.953, 0.516], [7.195, 0.074, 3.222], [1.443, 6.233, 5.209], [4.959, 4.84, 8.064], [3.835, 8.478, 4.174], [7.65, 6.017, 9.109], [0.893, 5.789, 2.735], [7.53, 3.551, 7.23], [7.289, 3.922, 4.02], [0.704, 7.152, 7.822], [8.328, 8.515, 2.852], [9.164, 0.217, 0.831], [6.738, 9.255, 5.668], [5.539, 8.811, 2.017], [9.939, 3.359, 8.145], [10.466, 7.976, 0.8], [10.015, 3.598, 2.722], [1.5, 3.07, 1.511], [8.901, 0.819, 8.262], [3.966, 3.729, 0.199], [6.085, 0.327, 0.288], [9.073, 5.82, 1.467], [3.354, 10.08, 7.911], [9.58, 3.612, 5.343], [1.41, 3.817, 6.378], [5.207, 3.377, 5.495], [8.949, 9.046, 9.064], [3.527, 9.643, 0.296], [1.959, 0.222, 2.929], [3.655, 1.358, 1.471], [4.232, 1.566, 9.553], [4.946, 2.969, 2.823], [1.607, 3.993, 9.68], [3.272, 7.58, 9.412], [3.616, 2.686, 7.385], [1.474, 8.978, 6.108], [6.245, 8.81, 8.658], [2.333, 8.283, 2.203], [4.208, 5.974, 5.049], [2.635, 5.613, 7.832], [1.225, 1.384, 8.871], [6.752, 6.432, 6.448], [9.222, 3.38, 0.342], [0.003, 8.593, 4.111], [0.411, 0.931, 6.367], [0.957, 0.769, 0.582], [9.337, 6.277, 4.447], [9.171, 9.037, 6.318], [1.89, 6.147, 0.337], [6.374, 6.579, 3.703], [4.127, 6.039, 2.384], [5.203, 6.368, 10.31], [9.895, 0.44, 3.745], [4.745, 0.643, 3.706], [2.795, 0.895, 5.291], [1.084, 9.265, 9.291], [6.601, 3.087, 9.699], [1.059, 2.246, 3.949], [10.088, 5.507, 9.694]], "Zr": [[3.111, 2.028, 3.468], [7.453, 9.897, 1.371], [5.948, 6.874, 1.496], [2.715, 6.799, 3.593], [7.624, 9.927, 7.564], [8.099, 5.106, 5.651], [8.492, 9.729, 4.469], [3.399, 5.366, 9.808], [9.04, 7.314, 10.037], [4.826, 10.219, 9.382], [8.397, 4.079, 9.195], [0.405, 4.727, 0.86], [5.481, 7.762, 5.176], [2.546, 8.114, 7.618], [2.389, 1.119, 7.241], [10.32, 0.054, 9.653], [0.638, 5.007, 7.962], [5.419, 2.37, 0.746], [5.676, 2.743, 7.863], [1.929, 8.237, 0.195], [1.061, 10.462, 4.716], [5.263, 4.776, 3.692], [3.819, 9.836, 2.353], [5.85, 6.709, 8.303], [0.045, 1.56, 2.189], [9.389, 2.058, 6.622], [2.37, 2.156, 10.465], [3.407, 4.436, 6.274], [0.667, 4.237, 4.361], [6.413, 1.77, 3.988]]}}, "structure_relaxed_by_dft": {"cubic_cell_side_angstrom": 10.612, "positions_angstrom": {"Hf": [[10.487, 7.448, 5.965], [9.906, 7.264, 2.684], [8.132, 3.983, 2.061]], "O": [[7.189, 2.196, 1.988], [9.543, 5.77, 6.904], [4.449, 7.659, 6.974], [7.859, 1.064, 5.57], [6.081, 0.73, 7.869], [2.87, 4.066, 4.147], [6.369, 4.825, 1.653], [7.474, 7.946, 0.502], [7.186, 0.063, 3.216], [1.441, 6.218, 5.214], [4.943, 4.842, 8.064], [3.832, 8.476, 4.164], [7.645, 6.018, 9.099], [0.891, 5.783, 2.728], [7.523, 3.547, 7.217], [7.286, 3.911, 4.014], [0.683, 7.15, 7.823], [8.313, 8.493, 2.849], [9.164, 0.219, 0.828], [6.737, 9.24, 5.668], [5.536, 8.795, 2.014], [9.933, 3.348, 8.14], [10.452, 7.98, 0.804], [10.01, 3.59, 2.718], [1.521, 3.058, 1.521], [8.893, 0.829, 8.251], [3.96, 3.729, 0.211], [6.074, 0.329, 0.293], [9.053, 5.816, 1.466], [3.332, 10.084, 7.912], [9.568, 3.611, 5.342], [1.412, 3.802, 6.377], [5.206, 3.395, 5.497], [8.933, 9.049, 9.048], [3.515, 9.649, 0.291], [1.941, 0.235, 2.908], [3.662, 1.352, 1.47], [4.249, 1.588, 9.54], [4.946, 2.955, 2.825], [1.608, 3.987, 9.676], [3.289, 7.575, 9.413], [3.611, 2.691, 7.367], [1.485, 8.948, 6.083], [6.23, 8.812, 8.654], [2.313, 8.287, 2.21], [4.198, 5.979, 5.043], [2.624, 5.622, 7.833], [1.227, 1.389, 8.855], [6.744, 6.436, 6.452], [9.226, 3.375, 0.345], [10.607, 8.575, 4.11], [0.408, 0.916, 6.349], [0.97, 0.76, 0.569], [9.332, 6.26, 4.44], [9.166, 9.015, 6.311], [1.881, 6.148, 0.341], [6.376, 6.555, 3.7], [4.123, 6.033, 2.375], [5.21, 6.353, 10.316], [9.89, 0.424, 3.732], [4.74, 0.639, 3.711], [2.789, 0.894, 5.271], [1.085, 9.251, 9.274], [6.602, 3.088, 9.696], [1.047, 2.243, 3.959], [10.078, 5.494, 9.688]], "Zr": [[3.099, 2.033, 3.462], [7.446, 9.889, 1.361], [5.975, 6.859, 1.502], [2.708, 6.788, 3.587], [7.615, 9.925, 7.553], [8.079, 5.101, 5.645], [8.484, 9.716, 4.462], [3.398, 5.367, 9.815], [9.045, 7.309, 10.015], [4.819, 10.216, 9.362], [8.389, 4.074, 9.188], [0.411, 4.704, 0.864], [5.468, 7.76, 5.174], [2.53, 8.115, 7.623], [2.378, 1.134, 7.219], [10.314, 0.063, 9.636], [0.634, 5.001, 7.962], [5.431, 2.386, 0.747], [5.662, 2.747, 7.857], [1.926, 8.239, 0.203], [1.061, 10.439, 4.705], [5.243, 4.761, 3.686], [3.821, 9.837, 2.347], [5.838, 6.718, 8.304], [0.053, 1.542, 2.184], [9.379, 2.059, 6.615], [2.386, 2.151, 10.457], [3.399, 4.454, 6.277], [0.659, 4.23, 4.358], [6.413, 1.761, 3.989]]}}, "run_times": ["melt and quench on the learned potential PET-MAD-S 1.6 (with VASP's single points, to correct its pressure), 6 runs (99 atoms): 3,370 to 7,354 s each on 4 vCPUs (AMD EPYC, Intel Xeon).", "r²SCAN+rVV10 relaxation in VASP, 6 runs (99 atoms): 320 to 938 s each on 16 vCPUs (AMD EPYC, Intel Xeon).", "r²SCAN response to a field in VASP, 4 runs (99 atoms): 1,298 to 2,286 s each on 16 vCPUs (AMD EPYC, Intel Xeon).", "r²SCAN+rVV10 force constants in VASP, 4 runs (99 atoms): 503 to 773 s each on 16 vCPUs (AMD EPYC).", "r²SCAN+rVV10 elastic constants in VASP, 6 runs (99 atoms): 793 to 1,262 s each on 16 vCPUs (AMD EPYC, Intel Xeon).", "HSE06 levels in VASP, 4 runs (99 atoms): 181 to 412 s each on 16 vCPUs (AMD EPYC, Intel Xeon).", "r²SCAN optical spectrum in VASP, 4 runs (99 atoms): 625 to 1,554 s each on 16 vCPUs (AMD EPYC, Intel Xeon)."]}